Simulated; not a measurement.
{"formula": "Ba3DyRu2O9", "space_group": "P6_3/mmc", "property": "Mössbauer parameters", "of": {"nucleus": "99Ru"}, "method": {"name": "r²SCAN", "program": "our DFT code", "known_error": "In our tests its isomer shifts missed 11 measured ones by 0.06 mm/s on average, of a range of 1.9."}, "notes": ["The parameters are for atoms at rest. Velocities are for the γ ray of 89.4 keV. The coupling is eQVzz, for the excited level's tabulated quadrupole moment Q of +231 mb (Stone, IAEA, INDC(NDS)-0833, 2021).", "The hyperfine field rests on the calculated magnetic order, leaves out its orbital and dipolar parts, which can be as large, and isn't given as a value. In our tests on two oxides, with parallel spins, it was 0.9 and 2.9 times the measured one.", "The isomer shift is against Ru metal, from the density at the nucleus by a straight line that is fitted to the measured shifts of 11 sites. Four of those are complex ions, which we calculated in salts of our own choice. We haven't compared this nucleus's calculated couplings with measured ones. Any hyperfine field from the 4f moments of Dy is left out.", "The gradients are those of the magnetic state, whose order, uneven filling of the orbitals or slight distortion can give a site a gradient or an asymmetry that the structure's symmetry forbids.", "The gradient at Ru depends on how its open d shell is filled, which spin–orbit coupling, left out here, can change. In our tests on four salts of Fe with nearly degenerate d orbitals, the splittings were mostly 1.6 to 3 times too large.", "The remaining notes are on the crystal's structure and ground state.", "Dy is calculated as trivalent, with its 4f electrons held in the core, so their moment and levels are left out. Its PAW file is pslibrary's, regenerated with an added f projector that was set by agreement with VASP.", "r²SCAN can choose the wrong magnetic order, or give one to a crystal that really has none."], "caution": "The crystal's structure or ground state is in some doubt; see the notes after the results.", "values": {"sites": {"Ru": {"isomer_shift_mm_per_s": -0.06, "quadrupole_coupling_mm_per_s": -0.74, "Vzz_1e21_V_per_m2": -9.58, "asymmetry": 0, "Vzz_axis": "along c", "contact_hyperfine_field_T": null}}}, "structure": {"cell": {"a": 5.911, "c": 14.463}, "sites": [["Ba", "2b", 0, 0, 0.25], ["Ba", "4f", "1/3", "2/3", 0.0982], ["Dy", "2a", 0, 0, 0], ["Ru", "4f", "1/3", "2/3", 0.6617], ["O", "6h", 0.5111, 0.0222, 0.25], ["O", "12k", 0.1758, 0.3516, 0.5886]], "relaxed_in": "r²SCAN", "starting_structure": "a measured one from the Crystallography Open Database"}, "ground_state": {"method": "r²SCAN", "program": "our DFT code", "energy_above_hull_meV_per_atom": 0, "magnetic_order_without_4f_moments": "antiferromagnetic"}, "notes_on_the_results": {"notes": ["At Ru the calculation gives a contact hyperfine field of size 42.6 T.", "By Löwdin's projections, Ru's d orbitals hold 6.10 electrons, and dxy + dx²−y² − (dxz + dyz)/2 − dz² is −0.25, with z along the axis of Vzz. These counts move charge from anions to cations, so they compare only between sites with like neighbours, and to about 0.03 electron. A positive imbalance makes Vzz more positive, but uneven p orbitals, which aren't counted, often outweigh it.", "The remaining notes are on the crystal's structure and ground state.", "Without a U, the gap in r²SCAN of a compound with moments on an open d shell can be several times too narrow.", "The ground state leaves out spin–orbit coupling, which is strong on Ru, and can change or remove the moments, and with them the order and any gap."]}, "run_times": {"this_property": ["Our DFT code, r²SCAN single point with electric field gradients (30 atoms, 147 k-points, spin-polarised): 48 s on 16 vCPUs (AMD EPYC).", "Our DFT code, r²SCAN single point (30 atoms, 147 k-points, spin-polarised): 61 s on 16 vCPUs (AMD EPYC).", "Together these used 29 vCPU-minutes."]}}